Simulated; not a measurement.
{"formula": "InPS4", "space_group": "I-4", "property": "point defect", "of": {"defect": "interstitial H"}, "method": {"name": "r²SCAN supercell at one k-point, searched from several starting structures in PBEsol, corrected for its size, and set against HSE06's band edges", "program": "VASP 6.6.1, with our DFT code for the band edges and the permittivity, and pydefect 0.10.1 for the correction", "known_error": "This sort of defect wasn't checked systematically, but donors' levels deeper than 0.1 eV were 0.4 eV from measured ones on average, and anion vacancies' 0.6 eV; formation energies were 0.5 eV off for Schottky and Frenkel pairs, nearly all in halides, and a like calculation of neutral oxygen vacancies was 0.8 eV off."}, "notes": ["Charges from +1 to −1 were calculated, in a supercell of 48 atoms whose images lie 11.5 Å apart. There, at one mean-value k-point, away from Γ, VASP relaxed ten defect structures with PBEsol, and then, with r²SCAN, the best at each charge that the defect held. A relaxation stops, often at its first step in the second functional, once it is predicted to gain under 4 meV more in the first or 8 meV in the second, and that gain is counted. One that runs out of steps may have up to 50 meV left. The size correction (after Kumagai and Oba) uses a static permittivity of 7.6 to 10.1 by axis.", "Only its likeliest places were calculated, so a lower one may have been missed. Only the nearest neighbours are listed, so longer bonds may be left out. HSE06 often makes so wide a gap too narrow, by a few tenths of an eV or, in the widest, by over 2 eV, so levels may lie further from one edge or both than is given, and one just inside the true gap may be missed. The edges' error also passes into the formation energies of charged states, and of those with a shallow or localised carrier.", "The remaining notes are on the crystal's structure and ground state.", "The gap in r²SCAN is typically 20 to 30% too narrow, by our tests."], "caution": "The crystal's structure or ground state is in some doubt; see the notes after the results.", "structure": {"cell": {"a": 5.757, "c": 9.043}, "sites": [["In", "2a", 0, 0, 0], ["P", "2c", 0, 0.5, 0.25], ["S", "8g", 0.1953, 0.2688, 0.3693]], "relaxed_in": "r²SCAN", "starting_structure": "a measured one from the Crystallography Open Database"}, "values": {"host_band_gap_eV": 3.5, "stable_charges": [1, -1], "transition_levels": [{"charges": "+1/-1", "above_valence_band_eV": 2.06, "below_conduction_band_eV": 1.44}], "formation_energy_with_fermi_level_at_valence_band_top_eV": {"+1": -0.33, "0": 1.97, "-1": 3.79}, "formation_energy_with_fermi_level_in_mid_gap_eV": 1.42, "growth_for_these_energies": {"favours_the_defect": "most", "chemical_potentials_from_elements_at_0_K_eV": {"H": -0.71}, "in_equilibrium_with": ["H₂ gas at 1000 K and 1 bar"]}, "capture_of_a_carrier": {"charge_before": -1, "captures": "hole", "zero_phonon_line_eV": 1.82, "relaxation_energy_eV": 0.77, "mean_phonon_energy_meV": 31, "huang_rhys_factor": 24.9, "classical_barrier_to_nonradiative_capture_eV": 0.36, "emission_peak_if_radiative_eV": 1.05, "emission_width_at_300_K_eV": 0.5}}, "ground_state": {"method": "r²SCAN", "program": "our DFT code", "energy_above_hull_meV_per_atom": 0, "magnetic_order": "none"}, "notes_on_the_results": {"notes": ["Aligned by the mean electrostatic potential, HSE06's valence-band top lies 0.42 eV below r²SCAN's, and its conduction-band bottom 0.18 eV above r²SCAN's, whose gap is 2.89 eV with the supercell's settings. Unless it is said below, a deep level stays put while those edges move, so its depth changes by that edge's shift.", "The level (+1/−1) takes more than one electron at once (negative U), and there the charge 0 lies 0.23 eV higher.", "At a charge of +1, it has 1 S at 1.34 Å. At a charge of −1, it has 1 S at 1.35 Å, and one S atom has moved 0.9 Å towards it.", "At a charge of −1 the defect can capture a hole from the valence-band top, which frees 1.82 eV. The atoms then move, by 5.4 amu^½ Å in mass-weighted distance, and give 0.77 eV to phonons, so the emission peaks at 1.05 eV. Of that relaxation, 0.09 eV is the correction for the cell's size, mostly for the ions' polarisation beyond it. The motion and its forces are only those within the cell. By the forces that set off that motion, the phonons' mean energy is 31 meV, and so the Huang–Rhys factor is 25. That makes the band 0.37 eV wide at half its height in the cold, and 0.50 eV at 300 K. The two states' parabolas cross 0.36 eV up, which is the classical barrier to capture without light. Any error in HSE06's gap passes into these energies. This capture is at the level (0/−1), 1.82 eV above the valence-band top and 1.67 eV below the conduction-band bottom. That isn't among the levels above, since the state at a charge of 0 misses being stable by 0.23 eV where it comes nearest. In that state, with one unpaired electron and 79% of the atoms' spin on one P and two S, it has 1 S at 1.35 Å, and one S atom has moved 0.7 Å towards it. Stiff modes rule the phonons' mean energy, so the Huang–Rhys factor is a lower bound. In our tests in GaN, this method's emission peaks were 0.15 to 0.9 eV too low.", "H is bonded at −1 as it is at +1, so it isn't a hydride there, and the two electrons are on the host.", "H₂ is taken as no richer than at 1000 K and 1 bar, and all else is at 0 K. Steam and hydrogen's other gaseous compounds are counted only as solids at 0 K, so in a crystal that hydrogen reduces easily the true formation energy is higher. With the Fermi level less than 0.33 eV above the valence-band top its energy is below zero, so it would form until it had pushed the Fermi level back.", "The remaining notes are on the crystal's structure and ground state.", "Learned potentials relaxed some other structures of this formula and put them higher, and DFT didn't calculate them, so one may still be lower."]}, "run_times": {"this_property": ["Our DFT code, r²SCAN single point (6 atoms, 4×4×4 k-mesh): 6 s on 4 vCPUs (AMD EPYC).", "Our DFT code, HSE06 single point with band energies (6 atoms, 4×4×4 k-mesh, bands at 1 k-point): 15 s on 16 vCPUs (AMD EPYC).", "Our DFT code, r²SCAN single point with band energies (6 atoms, 5×5×5 k-mesh, bands at 4 k-points): 7 s on 4 vCPUs (AMD EPYC).", "Our DFT code, r²SCAN DFPT Γ-point phonons, permittivity and Born charges with their ground state (6 atoms, 5×5×5 k-mesh, further k-points of its own for the field's response): 17 s on 16 vCPUs (AMD EPYC).", "pydefect, finite-size charge corrections, 11 runs: 2 to 3 s each on 4 vCPUs (AMD EPYC), summing to 25 s.", "Its runs, timed or not, include those on the perfect crystal, and any on an element, but not those behind its hull of competing phases."]}}